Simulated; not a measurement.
{"formula": "Rb3Zr2P5S18", "space_group": "Cc", "property": "electric field gradients and quadrupole couplings", "method": {"name": "r²SCAN+rVV10", "program": "dft", "known_error": "In our tests on 74 crystals, 83 quadrupole couplings of various elements lay typically 10% from the measured ones, and within 25% four times in five, though small ones can be far off."}, "notes": ["The gradients are for atoms at rest. Vzz is the tensor's principal value of largest size. A coupling is the size of eQVzz/h, for the isotope's tabulated quadrupole moment Q (Stone, IAEA, INDC(NDS)-0833, 2021). A site's number counts its element's sites in the structure's order.", "The remaining notes are on the crystal's structure and ground state.", "The gap in r²SCAN+rVV10 is typically 20 to 30% too narrow, by our tests."], "caution": "Some of these results are doubtful; see the notes after them.", "structure": {"cell": {"a": 9.371, "b": 9.674, "c": 33.649, "beta": 95.98}, "sites": [["Rb", "4a", 0, 0.1003, 0], ["Rb", "4a", 0.0302, 0.4215, 0.2056], ["Rb", "4a", 0.4466, 0.1067, 0.8887], ["Zr", "4a", 0.0959, 0.058, 0.7896], ["Zr", "4a", 0.4772, 0.2992, 0.0973], ["P", "4a", 0.0636, 0.2144, 0.8757], ["P", "4a", 0.0677, 0.1305, 0.6931], ["P", "4a", 0.1029, 0.2729, 0.5113], ["P", "4a", 0.1797, 0.4666, 0.0786], ["P", "4a", 0.2709, 0.2265, 0.3088], ["S", "4a", 0.0542, 0.2176, 0.3027], ["S", "4a", 0.0715, 0.0082, 0.8655], ["S", "4a", 0.1394, 0.2899, 0.9278], ["S", "4a", 0.1509, 0.2931, 0.8277], ["S", "4a", 0.1446, 0.5077, 0.0161], ["S", "4a", 0.163, 0.2215, 0.4589], ["S", "4a", 0.1802, 0.2382, 0.7386], ["S", "4a", 0.1867, 0.2595, 0.0848], ["S", "4a", 0.1869, 0.1031, 0.6463], ["S", "4a", 0.2061, 0.1711, 0.5587], ["S", "4a", 0.3247, 0.3925, 0.277], ["S", "4a", 0.3357, 0.2397, 0.371], ["S", "4a", 0.3507, 0.0434, 0.2903], ["S", "4a", 0.3761, 0.4535, 0.5978], ["S", "4a", 0.3906, 0.2639, 0.1697], ["S", "4a", 0.3947, 0.2479, 0.0216], ["S", "4a", 0.5209, 0.4481, 0.7192], ["S", "4a", 0.5183, 0.0367, 0.1089]], "relaxed_in": "r²SCAN+rVV10", "starting_structure": "a measured one from the Crystallography Open Database"}, "values": {"sites": {"Rb1": {"Vzz_1e21_V_per_m2": -2.13, "asymmetry": 0.53, "Vzz_axis": "towards a neighbouring S", "isotope": "87Rb", "quadrupole_coupling_size_MHz": 6.89, "highest_NQR_line_MHz": 3.6}, "Rb2": {"Vzz_1e21_V_per_m2": -1.69, "asymmetry": 0.49, "Vzz_axis": "at 28° to its shortest bond (to S)", "isotope": "87Rb", "quadrupole_coupling_size_MHz": 5.45, "highest_NQR_line_MHz": 2.83}, "Rb3": {"Vzz_1e21_V_per_m2": -2.48, "asymmetry": 0.56, "Vzz_axis": "towards a neighbouring S", "isotope": "87Rb", "quadrupole_coupling_size_MHz": 7.99, "highest_NQR_line_MHz": 4.2}, "Zr1": {"Vzz_1e21_V_per_m2": -2.83, "asymmetry": 0.34, "isotope": "91Zr", "quadrupole_coupling_size_MHz": 12.1, "highest_NQR_line_MHz": 3.54}, "Zr2": {"Vzz_1e21_V_per_m2": -2.69, "asymmetry": 0.77, "isotope": "91Zr", "quadrupole_coupling_size_MHz": 11.4, "highest_NQR_line_MHz": 3.14}, "P1": {"Vzz_1e21_V_per_m2": 4.57, "asymmetry": 0.6}, "P2": {"Vzz_1e21_V_per_m2": 0.81, "asymmetry": 0.81}, "P3": {"Vzz_1e21_V_per_m2": 4.28, "asymmetry": 0.6}, "P4": {"Vzz_1e21_V_per_m2": 2.66, "asymmetry": 0.13}, "P5": {"Vzz_1e21_V_per_m2": 2.39, "asymmetry": 0.21}, "S1": {"Vzz_1e21_V_per_m2": 17.6, "asymmetry": 0.44, "isotope": "33S", "quadrupole_coupling_size_MHz": 29.6, "highest_NQR_line_MHz": 15.3}, "S2": {"Vzz_1e21_V_per_m2": 16.1, "asymmetry": 0.35, "isotope": "33S", "quadrupole_coupling_size_MHz": 27.1, "highest_NQR_line_MHz": 13.8}, "S3": {"Vzz_1e21_V_per_m2": 17.3, "asymmetry": 0.05, "isotope": "33S", "quadrupole_coupling_size_MHz": 29.1, "highest_NQR_line_MHz": 14.6}, "S4": {"Vzz_1e21_V_per_m2": 15.7, "asymmetry": 0.27, "isotope": "33S", "quadrupole_coupling_size_MHz": 26.3, "highest_NQR_line_MHz": 13.3}, "S5": {"Vzz_1e21_V_per_m2": -20.4, "asymmetry": 0.58, "isotope": "33S", "quadrupole_coupling_size_MHz": 34.2, "highest_NQR_line_MHz": 18.1}, "S6": {"Vzz_1e21_V_per_m2": 17.4, "asymmetry": 0.05, "isotope": "33S", "quadrupole_coupling_size_MHz": 29.1, "highest_NQR_line_MHz": 14.6}, "S7": {"Vzz_1e21_V_per_m2": 15.6, "asymmetry": 0.31, "isotope": "33S", "quadrupole_coupling_size_MHz": 26.2, "highest_NQR_line_MHz": 13.3}, "S8": {"Vzz_1e21_V_per_m2": 17.6, "asymmetry": 0.44, "isotope": "33S", "quadrupole_coupling_size_MHz": 29.5, "highest_NQR_line_MHz": 15.2}, "S9": {"Vzz_1e21_V_per_m2": 15.9, "asymmetry": 0.29, "isotope": "33S", "quadrupole_coupling_size_MHz": 26.6, "highest_NQR_line_MHz": 13.5}, "S10": {"Vzz_1e21_V_per_m2": 15.6, "asymmetry": 0.28, "isotope": "33S", "quadrupole_coupling_size_MHz": 26.3, "highest_NQR_line_MHz": 13.3}, "S11": {"Vzz_1e21_V_per_m2": 18.7, "asymmetry": 0.15, "isotope": "33S", "quadrupole_coupling_size_MHz": 31.4, "highest_NQR_line_MHz": 15.7}, "S12": {"Vzz_1e21_V_per_m2": -20.3, "asymmetry": 0.6, "isotope": "33S", "quadrupole_coupling_size_MHz": 34.1, "highest_NQR_line_MHz": 18.0}, "S13": {"Vzz_1e21_V_per_m2": 18.0, "asymmetry": 0.21, "isotope": "33S", "quadrupole_coupling_size_MHz": 30.1, "highest_NQR_line_MHz": 15.2}, "S14": {"Vzz_1e21_V_per_m2": 17.7, "asymmetry": 0.19, "isotope": "33S", "quadrupole_coupling_size_MHz": 29.7, "highest_NQR_line_MHz": 15.0}, "S15": {"Vzz_1e21_V_per_m2": 16.8, "asymmetry": 0.4, "isotope": "33S", "quadrupole_coupling_size_MHz": 28.1, "highest_NQR_line_MHz": 14.4}, "S16": {"Vzz_1e21_V_per_m2": 16.2, "asymmetry": 0.37, "isotope": "33S", "quadrupole_coupling_size_MHz": 27.2, "highest_NQR_line_MHz": 13.9}, "S17": {"Vzz_1e21_V_per_m2": 16.4, "asymmetry": 0.44, "isotope": "33S", "quadrupole_coupling_size_MHz": 27.5, "highest_NQR_line_MHz": 14.2}, "S18": {"Vzz_1e21_V_per_m2": 18.5, "asymmetry": 0.18, "isotope": "33S", "quadrupole_coupling_size_MHz": 31.1, "highest_NQR_line_MHz": 15.6}}}, "ground_state": {"method": "r²SCAN+rVV10", "program": "dft", "energy_above_hull_meV_per_atom": 0, "magnetic_order": "none"}, "notes_on_the_results": {"notes": ["Where the asymmetry is near 1, Vzz's sign and axis say little."]}, "run_times": {"this_property": ["r²SCAN+rVV10 single point with electric field gradients (56 atoms, 32 k-points): 69 s on 16 vCPUs (AMD EPYC)."]}}